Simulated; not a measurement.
{"formula": "MgZn17In", "space_group": "R3m", "property": "plasma frequency and Fermi velocity", "method": {"name": "r²SCAN", "program": "The DFT code and BoltzTraP2 26.3.1", "known_error": "In our tests on 28 metals, its plasma frequencies missed the measured ones by 13% in the median and were mostly too high, most of all in the magnets Fe and FeSn, at 1.7 and 2.6 times the measured."}, "notes": ["BoltzTraP2 interpolated the bands from 1572 irreducible k-points. The sums over the Fermi surface are at 300 K, without spin–orbit coupling. The plasma frequency is Drude's, unscreened. All electrons are taken to have one mean free path λ, which isn't calculated. Correlations that make electrons heavier are left out."], "caution": "The crystal's structure or ground state is in some doubt; see the notes after the results.", "structure": {"cell": {"a": 8.768, "c": 13.397}, "sites": [["Mg", "3a", 0, 0, 0.0187], ["Zn", "3a", 0, 0, 0.2429], ["Zn", "3a", 0, 0, 0.4373], ["Zn", "9b", 0.1666, 0.8334, 0.1683], ["Zn", "9b", 0.1683, 0.8317, 0.8294], ["Zn", "9b", 0.1663, 0.8337, 0.5201], ["Zn", "18c", 0.0233, 0.3587, 0.0036], ["In", "3a", 0, 0, 0.7313]], "relaxed_in": "r²SCAN", "starting_structure": "a calculated one from the Alexandria database"}, "values": {"plasma_frequency_eV": 6.0, "rms_fermi_velocity_1e5_m_per_s": 8.4, "resistivity_times_mean_free_path_1e-16_ohm_m2": 12.4, "lowest_plasma_frequency_eV": 5.88, "highest_plasma_frequency_eV": 6.06, "resistivity_times_mean_free_path_along_best_axis_1e-16_ohm_m2": 12.3, "resistivity_times_mean_free_path_along_worst_axis_1e-16_ohm_m2": 12.4}, "ground_state": {"method": "r²SCAN", "program": "dft", "energy_above_hull_meV_per_atom": 62, "magnetic_order": "none"}, "notes_on_the_results": {"notes": ["The plasma frequency is 6.06 eV in the ab plane and 5.88 along c, with a root mean square of 6.00. On their own k-mesh, these sums have 0.31 states per eV and atom at the Fermi level.", "The resistivity times λ is 12.4 × 10⁻¹⁶ Ω m² in the ab plane and 12.3 along c, with a harmonic mean of 12.4.", "The remaining notes are on the crystal's structure and ground state.", "The crystal's relaxation moved far from the starting structure."]}, "run_times": {"this_property": ["r²SCAN single point with band energies, 9 runs (19 atoms, 175 k-points): from 15 s (bands at 44 k-points) to 7.4 min (bands at 1,572 k-points) on 16 vCPUs, summing to 18 min.", "BoltzTraP2, band interpolation and Boltzmann transport, 5 runs (19 atoms): from 7 s (7 bands, 44 irreducible k-points) to 24 s (8 bands, 1,572 irreducible k-points) on 4 vCPUs (AMD EPYC), summing to 69 s.", "Together these used 4.9 vCPU-hours."]}}